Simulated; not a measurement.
{"formula": "P2O5", "space_group": "Pnma", "property": "dielectric response", "method": {"name": "r²SCAN perturbation theory for the field, and r²SCAN+rVV10 finite displacements for the vibrations, at 0 K", "program": "dft", "known_error": "In our tests against measurements, in r²SCAN, electronic permittivities of main-group and closed-shell compounds were typically 4% too high (65 crystals), and static ones under 20 were 4% off (85, mostly measured at room temperature)."}, "notes": ["The indices and the reflectance, at normal incidence, hold well below the gap and above the vibrations, and the polarisability is by Clausius and Mossotti's relation. A single permittivity is a mean over directions, and the single index and the reflectance follow from the mean electronic permittivity. The principal indices are listed lowest first, and the birefringence is their spread.", "Tensors have x along a and y in the plane of a and b, and a Born tensor is that of the atom at its site's listed position, with a row for each direction of the field. An element's sites are numbered in the structure's order.", "The listed frequencies are harmonic, at Γ and transverse, with each degenerate set given once. Stability away from Γ wasn't calculated.", "The remaining notes are on the crystal's structure and ground state.", "The gap in r²SCAN+rVV10 is typically 20 to 30% too narrow, by our tests."], "values": {"static_permittivity": 5.64, "electronic_permittivity": 2.63, "ionic_permittivity": 3.01, "refractive_index": 1.62, "principal_refractive_indices": [1.614, 1.614, 1.641], "birefringence": 0.027, "reflectance_below_the_gap": 0.056, "electronic_polarisability_Å3_per_formula_unit": 6.67, "static_permittivity_tensor": [[4.02, 0, 0], [0, 7.38, 0], [0, 0, 5.52]], "electronic_permittivity_tensor": [[2.6, 0, 0], [0, 2.69, 0], [0, 0, 2.6]], "born_charges_e": [{"site": "P1", "mean": 3.93, "tensor": [[3.58, 0, 0.65], [0, 4.41, 0], [-0.5, 0, 3.79]]}, {"site": "P2", "mean": 3.82, "tensor": [[3.41, 0, -0.67], [0, 4.26, 0], [-0.85, 0, 3.8]]}, {"site": "O1", "mean": -1.1, "tensor": [[-1.16, 0, -0.01], [0, -1.05, 0], [0.04, 0, -1.11]]}, {"site": "O2", "mean": -1.79, "tensor": [[-1.49, 0, 0.91], [0, -0.96, 0], [1.14, 0, -2.91]]}, {"site": "O3", "mean": -1.31, "tensor": [[-1.57, 0, 0.32], [0, -1.27, 0], [0.06, 0, -1.08]]}, {"site": "O4", "mean": -1.78, "tensor": [[-1.39, 0.79, -0.35], [1.01, -2.7, 0.72], [-0.41, 0.77, -1.25]]}], "infrared_active_frequencies_cm-1": [130, 148, 171, 208, 219, 227, 283, 299, 319, 380, 407, 418, 457, 458, 492, 514, 516, 616, 642, 750, 795, 797, 958, 976, 1117, 1151, 1170, 1302, 1359, 1375, 1383], "permittivity_that_each_adds": [0.01, 0.13, 0.02, 0.02, 0.01, 0.14, 0.06, 0.0, 0.05, 0.31, 0.01, 0.83, 0.09, 0.14, 0.02, 0.05, 0.12, 0.1, 0.04, 0.01, 0.0, 0.01, 0.39, 0.25, 0.09, 0.0, 0.0, 0.06, 0.0, 0.02, 0.02], "other_optical_frequencies_cm-1": [63, 94, 114, 127, 128, 135, 158, 172, 178, 179, 181, 201, 238, 258, 286, 301, 308, 312, 323, 325, 390, 399, 405, 424, 443, 446, 454, 490, 492, 499, 523, 554, 618, 652, 760, 785, 793, 796, 802, 957, 958, 959, 976, 1130, 1150, 1174, 1320, 1324, 1368, 1403], "highest_polar_longitudinal_frequency_cm-1": 1415}, "measured": ["Measured: refractive index 1.545 (orthorhombic, form of density 3.0 g/cm3).", "Measured on P2O5 (tetragonal): size of the birefringence 0.025.", "Measured on P2O5 (orthorhombic (metastable), Fdd2): size of the birefringence 0.044."], "structure": {"cell": {"a": 9.1, "b": 4.899, "c": 7.108}, "sites": [["P", "4c", 0.0943, 0.25, 0.1581], ["P", "4c", 0.2619, 0.25, 0.7972], ["O", "4c", 0.1425, 0.25, 0.6635], ["O", "4c", 0.2257, 0.25, 0.0146], ["O", "4c", 0.4443, 0.25, 0.4133], ["O", "8d", 0.1299, 0.0017, 0.2905]], "relaxed_in": "r²SCAN+rVV10", "starting_structure": "a measured one from the Crystallography Open Database"}, "ground_state": {"method": "r²SCAN+rVV10", "program": "dft", "energy_above_hull_meV_per_atom": 0, "magnetic_order": "none"}, "notes_on_the_results": {"notes": ["Light that passes straight through the layers has indices of 1.614 and 1.641, which differ by 0.027.", "For a field straight across the layers the static permittivity is 4.02. Of the 3.01 that the ions add to the mean permittivity, 0.83 comes from the vibration at 418 cm⁻¹ (kinetic energy 63% O and 37% P), 0.39 from that at 958 cm⁻¹ (83% O and 17% P) and 0.31 from that at 380 cm⁻¹ (60% O and 40% P). The lowest vibration that adds 0.1 or more is at 148 cm⁻¹ (98% O), and adds 0.13. The polar vibrations' mean frequency, weighted by what each adds and taken over inverse squares, is 376 cm⁻¹.", "The lowest optical vibration's kinetic energy is 56% O and 44% P, and the highest one's 58% O and 42% P.", "The structure's symmetry forbids piezoelectricity."]}, "run_times": {"this_property": ["r²SCAN+rVV10 finite-difference Γ-point phonons with their ground state (28 atoms, 36 k-points): 85 s on 16 vCPUs (AMD EPYC).", "r²SCAN DFPT permittivity and Born charges with their ground state (28 atoms, 36 k-points, further k-points of its own for the field's response): 15 s on 16 vCPUs (AMD EPYC).", "Together these used 27 vCPU-minutes."]}}